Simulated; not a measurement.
{"reaction": "[PtCl(OH)₄(H₂O)]⁻ + 2 H⁺ + 2 e⁻ ⇌ [PtCl(OH)₂(H₂O)]⁻ + 2 H₂O", "what": "Reduction of Pt(IV) with 1 × chloride, at a net charge of −1, to Pt(II), with a proton for each electron", "ligand": {"name": "chloride", "as_a_neutral_molecule": "HCl", "SMILES_without_its_movable_protons,_and_with_its_donors_numbered": "[Cl-:1]"}, "about": "An equilibrium in water at 25 °C and infinite dilution, of the sort that decides what wet etches, cleans and polishes dissolve and keep in solution. A complex here has one central atom, and is given in its lowest form found, with whatever number of bound waters that has. Ions and ligands are crossed to fill series, so many of these species would really precipitate, polymerise or react further, or form too slowly to be seen, and none of that is considered.", "series": ["Reduction of M(IV) with 1 × chloride, at a net charge of −1, to M(II), with a proton for each electron", "Reduction of Pt(IV) with 1 × L, at a net charge of −1, to Pt(II), with a proton for each electron", "Reduction of Pt(IV) with n × chloride, at a net charge of −1, to Pt(II), with a proton for each electron", "Reduction of Pt(IV) with 1 × chloride, at a net charge of q, to Pt(II), with a proton for each electron"], "method": {"solvent": "There are two models of the water, both inside a continuum. The fuller one gives each solute 12 explicit outer waters, beyond any that are bound to its centre. The other has no outer waters. The continuum has no hydrogen bonds, and hydrates small or highly charged ions too weakly, so without outer waters a reaction that neutralises charge is often too favourable by many powers of ten.", "structures": "The learned potential OrbMol-v2, with a cheap continuum and corrections from DFT, searched the number of bound waters, the donors, the protons' places, the shape and the conformation. The lowest forms were then relaxed in B3LYP-D4 by PySCF, in C-PCM water with SMD's radii, with def2-SVP on H to F, def2-TZVP on heavier atoms (less the main groups' f functions), and diffuse functions on N, chalcogens and halogens. They were ranked by their free energy in ωB97M-V, the main method, less 8 kJ/mol for each bound water, which is our estimate of its gain from outer waters. The lowest was given outer waters, as were any close second and any likely form with one or two more bound waters, which may last only among outer ones. The lowest of those was then taken, by that method and the potential's vibrations, or by DFT's own where those were in doubt. It's used in every method. The model with no outer waters uses the form from which that cluster was begun, which needn't be its own lowest. Except under its clusters, a species is described below as it is with no outer waters.", "outer_waters": "The learned potential searched about 250 arrangements of the outer waters on that form, and B3LYP-D4 relaxed the whole of the likeliest cluster in which the solute keeps its protons and ligands. Its vibrations are from one-sided differences of DFT's forces, less the potential's estimate of their anharmonic error. A solute X has the chemical potential of X(H₂O)₁₂, less that of (H₂O)₁₂ at a twelfth of the liquid's concentration. One minimum so stands for the liquid's many arrangements. Bound waters may come off as it relaxes, which leaves more than 12 outer ones, and those further ones are subtracted at water's own chemical potential. The solute's conformation isn't searched again among the waters, so it may keep an inner hydrogen bond that they would really open. A free ligand, or an ion with only water's ligands, usually has the mean of two or three independent searches. Any CCSD(T) value with outer waters is ωB97M-V's, plus what CCSD(T) changes in the reaction without them, in which each proton is for this counted as H₃O⁺ less H₂O. There is none if a species has another form among the waters.", "free_energies": "All methods share the terms for nuclear motion: a rigid rotor with B3LYP-D4's unscaled harmonic vibrations, from differences of its forces, with Grimme's free-rotor entropy for modes under about 100 cm⁻¹. Small imaginary wavenumbers, which waters' nearly free turns often give, count as real. The terms include the spin's multiplicity and the symmetry number, which for a complex and its clusters is that of its donors on the nearest ideal polyhedron, halved if it's chiral and its ligand isn't. A linear complex has the whole molecule's, if that is larger. Other forms, conformers and orbital degeneracy aren't counted. Solutes are at 1 mol/L, and water is the pure liquid.", "stand_ins": "So it searched again, with a closed-shell element standing in for the centre, for the forms and outer waters of [PtCl(OH)₄(H₂O)]⁻, and for the forms and outer waters of [PtCl(OH)₂(H₂O)]⁻. DFT relaxed both results with the real element, and the second was taken if it was clearly lower or a new form.", "energies": "Final energies are single points by PySCF, in the def2-TZVPD basis with density fitting, in SMD's continuum of water at 25 °C, with SMD18's radii for Br and I and at least 2 Å for each metal. Elements past Kr have def2's scalar-relativistic core potentials, and there is no other relativity, no spin–orbit coupling and no counterpoise correction. The second continuum is C-PCM, with 1.2 times the van der Waals radii (1.32 Å for H, and at least 2.4 Å for metals) and no surface tensions. The values in a vacuum are on the same structures. There most ions with two or more negative charges don't bind their last electrons, which only the basis holds in. CCSD(T) is a composite estimate of its basis limit in a vacuum, with ωB97M-V's solvation energy added: Hartree–Fock in quadruple zeta, MP2's correlation extrapolated from triple and quadruple zeta (both by PySCF), and Psi4's DLPNO-CCSD(T) less its local MP2 in triple zeta, with its normal cut-offs, but for a tight one on pairs and looser ones on triples. The bases are jun-cc-pV(n+d)Z for H, B to F and Al to Cl, cc-pwCVnZ for the d block, and aug-cc-pwCVnZ less its highest diffuse shell for the heavier p block, with core potentials from Cu on. The d block's outer cores and the heavier p block's d shells are correlated, and other cores are frozen. On 14 small reactions of ours, the local approximation was 0.014 eV (0.6% of their mean size) from canonical CCSD(T) on average, and at most 0.04 eV (3%), and bound every complex a little too weakly.", "water": "With outer waters, a water molecule's chemical potential is the step from (H₂O)₁₂ to (H₂O)₁₃, by the means of about 16 searches of each. Without them, it's that of one molecule in the continuum, at 55.34 mol/L.", "electrons": "The electron is at the standard hydrogen electrode, with H₂ gas at 1 bar calculated in the same method.", "properties": "Charges, spins and Wiberg's bond orders are of ωB97M-V's orbitals in SMD, in intrinsic atomic orbitals that are built on the free atoms' Hartree–Fock orbitals. The frontier levels are that calculation's too, where the lowest empty one is often a diffuse state, and the dipole is about the centre of mass.", "tests": "Of 464 species that were searched again with twice the starts, 13 came out over 14 kJ/mol lower with outer waters, which is 2.5 powers of ten in a constant, and 13 as much higher. The largest fall was 25 kJ/mol. Of 925 searches of outer waters on ions that had several, 1 ended over 25 kJ/mol above their middle one, or the lower of two. Such a stray is left out, but wouldn't be noticed in a complex with a ligand, which nearly always has only one. In 189 reactions with no outer waters, ωB97M-V/def2-QZVPPD was 2.9 kJ/mol from the main method on average (4.2% of their free energies' mean size). In 189 reactions with no outer waters, ωB97M-V by Psi4 was 0.9 kJ/mol from the main method on average (1.3% of their free energies' mean size).", "runs": "The runs below include those on rival forms, whose warnings needn't apply to the forms that are used."}, "results": [{"model": "with 12 outer waters", "equation": "[PtCl(OH)₄(H₂O)]⁻ + 2 H⁺ + 2 e⁻ ⇌ [PtCl(OH)₂(H₂O)]⁻ + 2 H₂O", "known_error": "Against 76 potentials that were measured, or follow from measured constants, ωB97M-V's values with 12 outer waters were 0.20 V off on average (34% of their mean size), with a mean error of +0.12. The other methods' average misses were: PBE0-D3(BJ) 0.19, r²SCAN-D4 0.31, CCSD(T) 0.08 (on 12). Between like-charged cases that differ only in the ion or the ligand, the 104 changes were off by 35% of their measured mean size, and 96% of the 83 of 0.2 V or more had the right sign. Within one oxidation state, the 46 changes were off by 14% of their measured mean size, and 100% of the 35 of 0.2 V or more had the right sign. The check of ωB97M-V, whose marks were 0.3 V, 50% and 85%, was passed. For the 6 with this case's charges, the mean error was +0.17, with a standard deviation of 0.39. For the 6 with this ligand, the mean error was +0.02, with a standard deviation of 0.19. Too few have this ion to give an error for those.", "scatter": "Independent searches of one solute's outer waters scatter by about 6 kJ/mol, which here is a standard deviation of about 0.04 in the value.", "standard potential against the hydrogen electrode, in V": {"ωB97M-V": 0.98, "PBE0-D3(BJ)": 0.99, "r²SCAN-D4": 0.7, "CCSD(T)": 0.96}, "agreement": "The 4 methods agree in sign, and span 0.29, or 30% of ωB97M-V's value. They share the structures and the model of the water, whose errors aren't in that spread."}, {"model": "with no outer waters", "equation": "[PtCl(OH)₄(H₂O)]⁻ + 2 H⁺ + 2 e⁻ ⇌ [PtCl(OH)₂(H₂O)]⁻ + 2 H₂O", "known_error": "Against 76 potentials that were measured, or follow from measured constants, ωB97M-V's values with no outer waters were 0.47 V off on average (83% of their mean size), with a mean error of +0.43. The other methods' average misses were: PBE0-D3(BJ) 0.36, r²SCAN-D4 0.27, LC-ωPBE-D3(BJ) 0.44, CCSD(T) 0.29 (on 12). Between like-charged cases that differ only in the ion or the ligand, the 104 changes were off by 29% of their measured mean size, and 99% of the 83 of 0.2 V or more had the right sign. Within one oxidation state, the 46 changes were off by 18% of their measured mean size, and 100% of the 35 of 0.2 V or more had the right sign. The check of ωB97M-V, whose marks were 0.3 V, 50% and 85%, was missed. For the 6 with this case's charges, the mean error was +0.29, with a standard deviation of 0.45. For the 6 with this ligand, the mean error was +0.51, with a standard deviation of 0.38. Too few have this ion to give an error for those.", "standard potential against the hydrogen electrode, in V": {"ωB97M-V": 1.07, "PBE0-D3(BJ)": 1.02, "r²SCAN-D4": 0.76, "LC-ωPBE-D3(BJ)": 1.05, "CCSD(T)": 1.04}, "agreement": "The 5 methods agree in sign, and span 0.31, or 29% of ωB97M-V's value. They share the structures and the model of the water, whose errors aren't in that spread.", "in_another_continuum": {"ωB97M-V in C-PCM": 1.08}}], "change_per_unit_of_pH_V": -0.059, "free_energy's_parts_kJ_per_mol, with H₂ as the reductant": {"ωB97M-V energy in a vacuum": -147.0, "ωB97M-V SMD solvation": -49.1, "B3LYP-D4 nuclear motion, with spin and symmetry": -9.6, "total with no outer waters": -205.8, "ωB97M-V change to the model with outer waters": 16.2, "total with 12 outer waters": -189.6}, "species": [{"species": "[PtCl(OH)₄(H₂O)]⁻", "spin": "singlet", "spins_tried": ["singlet"], "coordination_number": 6, "shape": "octahedral", "opposite_each_other": ["Cl and OH", "H₂O and OH", "OH and OH"], "bonds_to_the_centre": [{"donor": "Cl", "B3LYP-D4_lengths_Å": [2.372], "ωB97M-V_bond_orders": [0.44]}, {"donor": "OH", "B3LYP-D4_lengths_Å": [1.968, 2.004, 2.021, 2.021], "ωB97M-V_bond_orders": [0.61, 0.49, 0.46, 0.46]}, {"donor": "H₂O", "B3LYP-D4_lengths_Å": [2.116], "ωB97M-V_bond_orders": [0.27]}], "ωB97M-V_charges_e": {"Pt": 1.64, "Cl": -0.59, "H₂O": 0.19, "OH, on average": -0.56}, "most_positive_proton": {"on": "O", "ωB97M-V_charge_e": 0.442, "B3LYP-D4_bond_length_Å": 0.976}, "ωB97M-V_levels_eV": {"highest filled": -9.506, "lowest empty": 0.213}, "ωB97M-V_dipole_D": 6.98, "ωB97M-V_SMD_solvation_energy_kJ_per_mol": -321.3, "CCSD_T1_diagnostic": 0.018, "B3LYP-D4_zero_point_energy_kJ_per_mol": 210.1, "symmetry_number": 1, "searched": {"relaxations by the learned potential": 504, "constitutions ranked by DFT": 14, "forms that DFT began to relax": 18}, "B3LYP-D4_harmonic_wavenumbers_cm⁻¹": "125 150 159 163 168 174 197 201 212 228 233 238 249 271 307 401 522 544 553 598 665 771 928 973 980 1034 1595 3680 3744 3750 3765 3774 3781", "B3LYP-D4_atoms_Å": "Pt 0.000 0.000 0.000; Cl 1.554 -0.817 -1.595; O 0.742 1.963 -0.273; O -0.721 -1.805 0.309; O 1.297 -0.228 1.533; O -1.319 0.768 1.299; O -1.395 0.307 -1.429; H -0.954 0.576 2.177; H 1.601 2.060 0.179; H -0.978 0.082 -2.275; H 1.985 -0.841 1.233; H -1.426 -1.894 -0.353; H 0.139 2.574 0.193", "its_clusters_with_outer_waters": [{"hydrogen_bonds_given_to_the_outer_waters": 4, "hydrogen_bonds_taken_from_them": 9, "ωB97M-V_charge_on_them_e": -0.44, "B3LYP-D4_bonds_to_the_centre_Å": {"Cl": [2.353], "OH": [1.985, 2.022, 2.028, 2.03], "H₂O": [2.088]}, "ωB97M-V_chemical_potential_less_that_with_no_outer_waters_kJ_per_mol": -24.6}], "the_first_cluster's_B3LYP-D4_atoms_Å": "Pt 0.000 0.000 0.000; Cl 1.530 -0.421 -1.737; O 0.282 2.047 -0.297; O -0.234 -1.950 0.289; O 1.465 -0.019 1.405; O -1.366 0.401 1.444; O -1.526 0.032 -1.327; H -0.955 0.163 2.299; H 1.177 2.309 0.092; H -1.133 0.096 -2.212; H 1.989 -0.830 1.259; H -0.671 -2.310 -0.500; H -0.413 2.561 0.213; O -5.764 -1.087 -1.876; H -5.684 -0.418 -1.147; H -5.779 -0.567 -2.693; O -3.562 -1.192 1.448; H -2.774 -0.587 1.446; H -3.481 -1.659 0.584; O -3.272 2.048 -1.031; H -2.620 1.299 -1.146; H -2.887 2.574 -0.302; O -5.308 0.632 0.214; H -4.628 1.200 -0.222; H -4.769 0.005 0.752; O -3.234 -2.105 -1.183; H -4.097 -1.789 -1.533; H -2.614 -1.341 -1.297; O 2.622 2.291 0.855; H 2.358 1.389 1.201; H 2.632 2.876 1.628; O -2.705 3.409 -3.330; H -2.929 4.343 -3.204; H -2.982 2.963 -2.489; O -1.743 2.972 1.118; H -1.643 3.558 1.883; H -1.696 2.029 1.454; O 0.141 -0.648 3.727; H 0.738 -0.464 2.960; H -0.342 -1.464 3.470; O 0.043 2.891 -3.061; H -0.911 3.103 -3.168; H 0.123 2.576 -2.141; O -1.357 -2.794 2.607; H -0.932 -2.536 1.750; H -2.250 -2.413 2.508; O 2.254 -2.831 0.947; H 1.324 -2.651 0.662; H 2.167 -3.244 1.819"}, {"species": "[PtCl(OH)₂(H₂O)]⁻", "spin": "singlet", "spins_tried": ["singlet"], "coordination_number": 4, "shape": "square planar", "opposite_each_other": ["Cl and OH", "H₂O and OH"], "bonds_to_the_centre": [{"donor": "Cl", "B3LYP-D4_lengths_Å": [2.358], "ωB97M-V_bond_orders": [0.43]}, {"donor": "OH", "B3LYP-D4_lengths_Å": [1.992, 2.026], "ωB97M-V_bond_orders": [0.54, 0.45]}, {"donor": "H₂O", "B3LYP-D4_lengths_Å": [2.122], "ωB97M-V_bond_orders": [0.26]}], "ωB97M-V_charges_e": {"Pt": 0.75, "Cl": -0.66, "OH, on average": -0.63, "H₂O": 0.17}, "most_positive_proton": {"on": "O", "ωB97M-V_charge_e": 0.44, "B3LYP-D4_bond_length_Å": 0.973}, "ωB97M-V_levels_eV": {"highest filled": -8.215, "lowest empty": 0.85}, "ωB97M-V_dipole_D": 7.13, "ωB97M-V_SMD_solvation_energy_kJ_per_mol": -308.8, "CCSD_T1_diagnostic": 0.0178, "B3LYP-D4_zero_point_energy_kJ_per_mol": 136.3, "symmetry_number": 1, "searched": {"relaxations by the learned potential": 264, "constitutions ranked by DFT": 5, "forms that DFT began to relax": 14}, "B3LYP-D4_harmonic_wavenumbers_cm⁻¹": "44i 114 141 145 182 190 208 220 299 393 510 559 586 721 883 944 1589 3715 3773 3785 3786", "B3LYP-D4_atoms_Å": "Pt 0.000 0.000 0.000; Cl 1.868 1.402 0.321; O 1.065 -1.638 0.392; O -1.242 1.675 -0.389; O -1.630 -1.168 -0.287; H 1.974 -1.346 0.559; H -0.798 2.354 -0.927; H -2.034 1.420 -0.895; H -1.320 -2.086 -0.298", "its_clusters_with_outer_waters": [{"hydrogen_bonds_given_to_the_outer_waters": 3, "hydrogen_bonds_taken_from_them": 7, "ωB97M-V_charge_on_them_e": -0.3, "B3LYP-D4_bonds_to_the_centre_Å": {"Cl": [2.36], "OH": [2.01, 2.032], "H₂O": [2.091]}, "ωB97M-V_chemical_potential_less_that_with_no_outer_waters_kJ_per_mol": -26.5}], "the_first_cluster's_B3LYP-D4_atoms_Å": "Pt 0.000 0.000 0.000; Cl 1.497 1.709 -0.638; O 1.561 -1.146 0.538; O -1.700 1.046 -0.625; O -1.275 -1.466 0.595; H 2.370 -0.629 0.398; H -1.510 1.984 -0.903; H -2.043 0.561 -1.450; H -0.790 -2.289 0.802; O 1.489 -2.300 2.945; H 1.557 -1.803 2.083; H 0.943 -1.722 3.526; O -0.193 -3.973 1.591; H 0.403 -3.452 2.188; H -0.914 -4.278 2.161; O -2.346 -0.781 2.870; H -1.931 -1.084 1.993; H -2.950 -1.493 3.129; O -1.027 3.556 -1.278; H -0.071 3.362 -1.228; H -1.190 3.771 -2.210; O -2.510 -0.375 -2.658; H -2.945 -1.068 -2.098; H -1.667 -0.798 -2.963; O -3.468 -2.131 -0.803; H -4.209 -1.639 -0.384; H -2.664 -1.900 -0.259; O -0.144 -0.623 4.477; H -0.365 -0.978 5.351; H -0.985 -0.679 3.956; O 1.209 0.966 -3.753; H 1.364 1.229 -2.822; H 2.095 0.904 -4.142; O 1.276 -2.901 -1.518; H 2.153 -3.181 -1.819; H 1.447 -2.284 -0.756; O -0.116 -1.470 -3.485; H 0.404 -0.643 -3.606; H 0.365 -1.971 -2.786; O -5.496 -0.599 0.401; H -4.891 0.107 0.746; H -6.052 -0.156 -0.257; O -3.657 1.165 1.391; H -3.002 1.181 0.659; H -3.252 0.542 2.038"}], "run_times": ["a search by a learned potential (OrbMol-v2, with a cheap continuum), with single points by B3LYP-D4 in C-PCM water in PySCF, 2 runs (3 to 16 atoms): 18 to 112 s each on 8 vCPUs (AMD EPYC).", "relaxation of the likeliest forms by B3LYP-D4 in C-PCM water, in PySCF, 4 runs (12 to 16 atoms): 53 to 485 s each on 8 vCPUs (AMD EPYC, Intel Xeon).", "a search by a learned potential (OrbMol-v2, with a cheap continuum), with single points and forces by B3LYP-D4 in C-PCM water in PySCF, 2 runs (12 to 16 atoms): 74 to 212 s each on 8 vCPUs (AMD EPYC, Intel Xeon).", "a search by a learned potential (OrbMol-v2, with a cheap continuum and a closed-shell stand-in for the centre), with single points by B3LYP-D4 in C-PCM water in PySCF (10 atoms): 57 s on 8 vCPUs (AMD EPYC).", "relaxation of the likeliest forms by B3LYP-D4 in C-PCM water, in PySCF, 3 runs (3 to 9 atoms): 17 to 480 s each on 4 vCPUs (AMD EPYC, Intel Xeon).", "a search by a learned potential (OrbMol-v2, with a cheap continuum and a closed-shell stand-in for the centre), with single points and forces by B3LYP-D4 in C-PCM water in PySCF, 2 runs (9 to 13 atoms): 80 to 165 s each on 8 vCPUs (Intel Xeon).", "vibrations by B3LYP-D4 in C-PCM water, in PySCF, 3 runs (2 to 9 atoms): 5 to 173 s each on 4 vCPUs (AMD EPYC).", "def2-TZVPD single points in PySCF, in four functionals in SMD water, and in ωB97M-V also in C-PCM and a vacuum, 13 runs (2 to 13 atoms): 5 to 361 s each on 4 vCPUs (AMD EPYC, Intel Xeon).", "vibrations by B3LYP-D4 in C-PCM water, in PySCF (13 atoms): 160 s on 16 vCPUs (Intel Xeon).", "a search of outer waters by a learned potential (OrbMol-v2, with a cheap continuum), 2 runs (45 to 49 atoms): 547 to 810 s each on 32 vCPUs (AMD EPYC, Intel Xeon).", "relaxation with outer waters by B3LYP-D4 in C-PCM water, in PySCF, 4 runs (45 to 49 atoms): 653 to 1,141 s each on 16 vCPUs (AMD EPYC, Intel Xeon).", "a search of outer waters by a learned potential (OrbMol-v2, with a cheap continuum), with a closed-shell stand-in for the centre, 2 runs (45 to 49 atoms): 1,099 to 1,308 s each on 32 vCPUs (AMD EPYC).", "vibrations with outer waters by B3LYP-D4 in C-PCM water, in PySCF, 3 runs (45 to 49 atoms): 1,577 to 1,961 s each on 32 vCPUs (AMD EPYC, Intel Xeon).", "def2-TZVPD single points in PySCF, in three functionals in SMD water, 2 runs (45 to 49 atoms): 1,198 to 1,233 s each on 16 vCPUs (AMD EPYC, Intel Xeon).", "relaxation by B3LYP-D4 in C-PCM water, in PySCF (2 atoms): 17 s on 4 vCPUs (AMD EPYC)."]}